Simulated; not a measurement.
{"formula": "NdAg2In", "space_group": "Fm-3m", "property": "orbital make-up of the electronic states", "method": {"name": "r²SCAN, with Löwdin's projections of the states", "program": "our DFT code", "known_error": "In our tests on 61 crystals, our DFT code and VASP agreed within 0.05 eV on a centre and 1 point on a share nine times in ten, but another choice of orbitals often changes a share by 10 to 60% of itself, and typically moves a centre by 0.1 eV, or by 0.3 for an early metal's d and 0.7 for a metal's p."}, "notes": ["Our DFT code projects the states on free atoms' orbitals, made orthogonal by Löwdin's method, and our own script averages over energy, so counts and shares are approximate.", "A shell's centre is the mean energy of the middle 80% of its filled states, over all its element's atoms, and its marks are the means around their 10% and 90% points. Its count includes its share of the bonds, so a formally empty shell has one too.", "Energies are from the Fermi level, and states are counted down to −12 eV, or −17 for Nd 5d, In 5s and In 5p. A shell may have gaps between its marks, so its centre is a mean and needn't be a level. Weight in a distant band can pull a mark far out, and the centre too.", "Densities of states are of both spins, and are converged to about 5%, except beside narrow peaks and in dips. Those at the Fermi level are averaged over about 0.1 eV, so beside a steep edge they take in its tail.", "The rest of the states lies in shells that aren't named, such as most elements' outer s, or in no orbital, as between the atoms. Most metals' empty p shells aren't projected on, so their neighbours' counts and shares take in part of that weight.", "The d shell of Nd is wide enough to take in part of the neighbours' states, so its weight in the filled states and at the Fermi level can be too high.", "These states are calculated without spin–orbit coupling, which would split In 5p.", "The remaining notes are on the crystal's structure and ground state.", "Nd is calculated as trivalent, with its 4f electrons held in the core, so their moment and levels are left out. Its PAW file is pslibrary's, regenerated with an added f projector that was set by agreement with VASP."], "structure": {"cell": {"a": 7.087}, "sites": [["Nd", "4a", 0, 0, 0], ["Ag", "8c", 0.25, 0.25, 0.25], ["In", "4b", 0.5, 0.5, 0.5]], "relaxed_in": "r²SCAN", "starting_structure": "a measured one from the Crystallography Open Database"}, "values": {"filled_shells": {"Nd 5d": {"electrons_per_atom": 2.5, "centre_eV": -2.16, "lower_mark_eV": -5.8, "upper_mark_eV": -0.3}, "Ag 4d": {"electrons_per_atom": 9.7, "centre_eV": -4.99, "lower_mark_eV": -5.5, "upper_mark_eV": -4.3}, "In 5s": {"electrons_per_atom": 1.3, "centre_eV": -5.69, "lower_mark_eV": -7.1, "upper_mark_eV": -2.2}, "In 5p": {"electrons_per_atom": 2.6, "centre_eV": -2.1, "lower_mark_eV": -5.3, "upper_mark_eV": -0.4}}, "states_at_the_fermi_level_per_eV_per_atom": 0.32, "mean_states_per_eV_per_atom_in_ranges_from_the_fermi_level": {"−1.5 to 0 eV": 0.5, "−0.3 to 0 eV": 0.41, "0 to 0.3 eV": 0.26, "0 to 1.5 eV": 0.28}, "shares_at_the_fermi_level_percent": {"Nd 5d": 52, "In 5p": 29, "Ag 4d": 7, "In 5s": 1, "the rest": 11}, "states_at_the_fermi_level_per_eV_per_atom_of_its_element": {"Nd 5d": 0.68, "Ag 4d": 0.042, "In 5s": 0.015, "In 5p": 0.38}}, "ground_state": {"method": "r²SCAN", "program": "our DFT code", "energy_above_hull_meV_per_atom": 0, "magnetic_order_without_4f_moments": "none"}, "notes_on_the_results": {"notes": ["Within 1.5 eV of the Fermi level the density of states, per eV and atom and averaged over about 0.1 eV, is highest (0.93) at −0.55 eV. It stays above half of that from −0.78 to −0.28 eV. Within 1.5 eV of the Fermi level it is lowest (0.20) at +0.50 eV."]}, "run_times": {"this_property": ["Our DFT code, r²SCAN single point with density of states (4 atoms, 9×9×9 k-mesh, 16×16×16 k-mesh for the density of states): 15 s on 4 vCPUs (AMD EPYC)."]}}